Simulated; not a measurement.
{"formula": "La4PCl5", "space_group": "C2/m", "property": "optical response and colour of a metal", "method": {"name": "r²SCAN+rVV10", "program": "dft", "known_error": "In our tests on 21 metals, its reflectance near 633 nm missed the measured one by 4 percentage points in the median, but by 19 to 28 in copper, TiN and AuAl₂, and in an earlier test by 38 in VN."}, "notes": ["The spectrum is that of independent particles, without local fields or spin–orbit coupling. The free electrons' damping isn't calculated, but taken as 0.1 eV. The transitions between bands are smeared by 0.1 eV, and their lifetimes, which would smooth peaks and dips, are left out.", "A reflectance is a flat surface's at normal incidence, and the colour is that of its mirror reflection in daylight. They and ε are means over polarisations. The film is free-standing and has that mean ε, and the sunlight is AM1.5G. The sphere is far smaller than the wavelength, and a value for a range is a mean over photon energy.", "The lowest plasmon is taken as the first energy at which ε₁ rises through zero with an ε₂ under 2, or under 5 if that zero is sharp. The strongest peak of energy loss can lie far higher. Over 8 eV ε₁ often grazes zero, so the plasmon can be many eV wide, and another zero could have counted. Its energy hasn't been tested against measurement."], "structure": {"cell": {"a": 18.236, "b": 4.139, "c": 8.26, "beta": 108.28}, "sites": [["La", "4i", 0.1596, 0, 0.1048], ["La", "4i", 0.5039, 0, 0.2365], ["P", "2a", 0, 0, 0], ["Cl", "2c", 0, 0, 0.5], ["Cl", "4i", 0.3319, 0, 0.1496], ["Cl", "4i", 0.326, 0, 0.6416]], "relaxed_in": "r²SCAN+rVV10", "starting_structure": "a calculated one from the Open Quantum Materials Database"}, "values": {"unscreened_plasma_energy_of_free_electrons_eV": 2.06, "least_unscreened_plasma_energy_over_polarisations_eV": 0.7, "polarisation_of_plasmon_and_onset": "in the direction in which the crystal conducts best", "lowest_plasmon_eV": 10.55, "interband_onset_eV": null, "reflectance_percent": {"450 nm": 17, "550 nm": 19, "633 nm": 35, "650 nm": 38}, "permittivity_at_633_nm": {"ε1": -0.85, "ε2": 4.7}, "interband_ε2": {"0.5 eV": 14, "0.75 eV": 5.3, "1 eV": 6.2, "1.25 eV": 15, "1.5 eV": 9.8, "2 eV": 4.3, "3 eV": 3.4, "5 eV": 3.7}, "plasmonic_quality_−ε1/ε2_at_633_nm": 0.18, "colour_CIELAB": {"L*": 53, "a*": 17, "b*": 8, "C*": 19}, "sunlight_absorbed_by_an_opaque_piece_percent": 63, "daylight_through_a_10_nm_film_percent": 71, "width_of_hyperbolic_range_eV": 0.67, "absorption_of_a_small_sphere_in_water_um2_per_um3": {"400 to 700 nm": 24, "700 to 1350 nm": 14}, "mean_interband_ε2_from_800_to_2500_nm": 9.0}, "ground_state": {"method": "r²SCAN+rVV10", "program": "dft", "energy_above_hull_meV_per_atom": 27, "magnetic_order": "none"}, "notes_on_the_results": {"notes": ["The free electrons' plasma energy is 2.06 eV (3.4 along b, 0.9 at 9° from c and 0.7 nearly perpendicular to the bc plane). The plasmon is given for light polarised in the direction in which the crystal conducts best. That polarisation's ε₁ first rises through zero at 2.09 eV, but with an ε₂ of 2.6 that is too damped to count as a plasmon. With such a loss a zero counts only if its width is under a fifth of its energy, and this one's width is 1.11 eV. The lowest zero that is sharp, or has little loss, is the plasmon at 10.55 eV.", "Up to 8 eV, the mean ε₂ of the transitions between bands has local peaks of 15 at 1.3 eV, 3.7 at 3.2 eV and 3.7 at 5.0 eV. For light polarised in the direction in which the crystal conducts best, the ε₂ of the transitions between bands is already over 1 at 0.3 eV, the lowest energy that is looked at, so no onset is given. But it falls under 1 higher up. Counting only energies below 5 eV, it stays there longest from 3.65 eV, and that stretch ends at 4.04 eV. A clear window, in which it stays under 1 just above the plasmon, is looked for only where the plasmon lies under 5 eV.", "At 633 nm, by axis, ε is −2.6 + 5.8i nearly perpendicular to the bc plane, −0.91 + 2.9i along b and 0.97 + 5.6i at 5° from c. Depending on the polarisation, the reflectance runs from 32 to 42%, a contrast of 10 points.", "Between 0.5 and 5 eV, a small sphere of it in water absorbs with its most prominent peak at 3.55 eV, where its cross-section for each volume is 35 μm² per μm³ and ε is 0.24 + 3.9i for the polarisation that absorbs most. The sphere's plasmon needs ε₁ near −3.5 and a small ε₂.", "From 0.49 eV to 1.16 eV the crystal is hyperbolic: ε₁ is negative for one polarisation and positive for another, and in both larger in size than ε₂. The loss matters least at 0.92 eV, where ε is −16 + 6.1i along b and 13 + 2.6i at 37° from c. Its lower end is set by the negative ε₁, and just beyond it ε is −52 + 52i along b. Its upper end is set by the positive ε₁, and just beyond it ε is 15 + 15i at 28° from a.", "Its free electrons move almost only along one direction. Such a metal often opens a gap by a Peierls distortion, which needs a larger cell or less symmetry than the relaxation allows. r²SCAN+rVV10 misplaces the f levels of La, so the transitions from or to them are unreliable."]}, "run_times": {"this_property": ["r²SCAN+rVV10 single point with independent-particle optics (10 atoms, 240 k-points, 120-point k-mesh for the optics, 172 bands, k·p interpolation between the k-points): 89 s on 16 vCPUs (Intel Xeon)."]}}